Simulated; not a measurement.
{"formula": "ScNbC2", "space_group": "P6_3/mmc", "property": "electric field gradients and quadrupole couplings", "method": {"name": "r²SCAN", "program": "dft", "known_error": "In our tests on 74 crystals, 83 quadrupole couplings of various elements lay typically 10% from the measured ones, and within 25% four times in five, though small ones can be far off."}, "notes": ["The gradients are for atoms at rest. Vzz is the tensor's principal value of largest size. A coupling is the size of eQVzz/h, for the isotope's tabulated quadrupole moment Q (Stone, IAEA, INDC(NDS)-0833, 2021)."], "caution": "Some of these results are doubtful; see the notes after them.", "values": {"sites": {"Sc": {"Vzz_1e21_V_per_m2": 0.87, "asymmetry": 0.0, "isotope": "45Sc", "quadrupole_coupling_size_MHz": 4.62, "highest_NQR_line_MHz": 0.99}, "Nb": {"Vzz_1e21_V_per_m2": -2.98, "asymmetry": 0.0, "Vzz_axis": "along c", "isotope": "93Nb", "quadrupole_coupling_size_MHz": 23.0, "highest_NQR_line_MHz": 3.84}, "C": {"Vzz_1e21_V_per_m2": 1.48, "asymmetry": 0.0}}}, "structure": {"cell": {"a": 3.228, "c": 10.437}, "sites": [["Sc", "2a", 0, 0, 0], ["Nb", "2c", "1/3", "2/3", 0.25], ["C", "4f", "1/3", "2/3", 0.6316]], "relaxed_in": "r²SCAN", "starting_structure": "a calculated one from the Alexandria database"}, "ground_state": {"method": "r²SCAN", "program": "dft", "energy_above_hull_meV_per_atom": 118, "magnetic_order": "none"}, "notes_on_the_results": {"notes": ["By Löwdin's projections, Nb's d orbitals hold 3.86 electrons, and dxy + dx²−y² − (dxz + dyz)/2 − dz² is −0.01, with z along the axis of Vzz. These counts move charge from anions to cations, so they compare only between sites with like neighbours, and to about 0.03 electron. A positive imbalance makes Vzz more positive, but uneven p orbitals, which aren't counted, often outweigh it.", "At Sc and C, a coarser mesh of k-points may change the gradient by up to a quarter, or by 0.04 × 10²¹ V/m² where it is small.", "The remaining notes are on the crystal's structure and ground state.", "The crystal lies 118 meV per atom above another structure of this formula, one from OQMD in space group R-3m."]}, "run_times": {"this_property": ["r²SCAN single point with electric field gradients (8 atoms, 5,000 k-points): 9 s on 16 vCPUs (AMD EPYC).", "r²SCAN single point with electric field gradients (8 atoms, 2,400 k-points): 14 s on 4 vCPUs (AMD EPYC).", "r²SCAN single point (8 atoms, 1,125 k-points): 9 s on 4 vCPUs (AMD EPYC).", "Together these used 3.9 vCPU-minutes."]}}